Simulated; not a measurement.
{"defect": "a vacancy of O", "place": "3.5 Å into the amorphous Al₂O₃ from interface 1, the upper cation-terminated (001) face of InP under Al₂O₃", "stack": "Al₂O₃ on In-terminated InP(001)", "series": ["the O vacancy in a stack of Al₂O₃ on In-terminated InP(001), by its depth at interface 1, the upper cation-terminated (001) face of InP under Al₂O₃"], "model": "The clean cell has 262 atoms and is 11.8 × 11.8 Å in the plane. It repeats 19 Å of InP and 13 Å of amorphous Al₂O₃, with no vacuum. The cell is a periodic stack of 19 Å of InP(001), at its own r²SCAN lattice in the plane, and 13 Å of amorphous Al₂O₃, of about 3.2 g/cm³. The channel's two faces have 34 In–O and 2 In–H bonds. The film has just enough oxygen to close every shell. The learned potentials NEP89 and PET-MAD melted the film and cooled it over about 140 ps, with restraints that kept the faces' chosen bonds, the layers and a small dipole, and kept it from crystallising. It was chosen from several such quenches for a clean gap and a weak field in the channel, in r²SCAN, as Al₂O₃ on cation-terminated In₀.₅Ga₀.₅As(001), whose elements were then changed. r²SCAN made and undid 12 defects in it, to let it settle, and relaxed its atoms and its period. A real interface has many local structures, and this is only one model. The disorder of so small a cell leaves a built-in field of about 0.5 V/nm in the film, in HSE06, which shifts its levels with depth.", "method": "Plane-wave PAW DFT in our DFT code, with waves that fade out about a cutoff of 510 eV and end at 561, the one k-point (¼, ¼, ¼) and 0.01 eV of Gaussian smearing. The meta-GGA r²SCAN and the screened hybrid HSE06 each relaxed all the atoms, at a fixed lattice. The learned potential PET-MAD, which knows no charge, relaxed 52 starts near this site and proposed 18 forms. Rough neutral single points, and then the relaxed states' orbitals, suggested which charges could be stable with the Fermi level between about -1.6 and 2.9 eV on HSE06's scale below. No charge past ±4 was tried, nor past ±2 in a cell that differs from the clean one only by an O atom or an added H. r²SCAN relaxed the likeliest forms, and some that were built by rule, with the charge +2, +1 or 0. In each charge that it held, it also relaxed any new form among the lowest two that another learned potential found from those forms and 32 or more distortions. That search had two rounds, whose starts and forms are counted together, repeats included. The second had more and other distortions, and handed up to twice as many forms to r²SCAN. HSE06 relaxed the lowest of them and further starts, with the charge +2, +1 or 0. Each charge's lowest state was then solved again, in every functional, with a free spin and a search for lower electronic states. A charge counts only if it stays at the defect. Its periodic images are removed by this study's own solution of Komsa and Pasquarello's model, with a Gaussian charge and a fitted dipole between layers of calculated permittivity, lined up at the far atoms. As a check, HSE06 relaxed each state again in a cell of twice the area, without that search. A layer's band edges are calculated apart, in the same functional on a k-mesh, and lined up by the potential at its inner atoms. They are the bulk material's, and lack a thin layer's confinement, though a monolayer's are those of the lone sheet. A crystal's have r²SCAN's shift from spin–orbit coupling, which nothing else has, and a glass's lie in the tails of its bands. No energy has vibrations or temperature.", "known_errors": "Against 10 measured levels of dangling bonds at Si and SiC under SiO₂, HSE06 was 0.58 eV off on average (28% of the gap). That failed our check, as it did no better between like cases than predicting no change. On Si its +1/0 levels were on average 0.31 eV too low (28%), and its 0/−1 levels 0.13 eV too high (12%). On SiC those of a C adatom over a second-layer C, which may not be the measured centre, were 2.01 eV too high (62%). Against 46 measured levels of main-group defects in bulk crystals, placed in the middle of such stacks' channels, HSE06 gave a value for 43, and was 0.13 eV off on average (7% of the gap). That missed our marks, but beat predicting no change between like cases. Against 24 measured levels of transition metals placed likewise, HSE06 was 0.18 eV off on average (13% of the gap). That passed our check. Against 9 measured levels in insulators, which are less surely assigned, HSE06 gave a value for 7, and was 0.54 eV off on average (8% of the insulator's calculated gap), mostly too low. That missed our marks, but beat predicting no change between like cases. Against 36 measured valence offsets at insulators, HSE06 was 0.73 eV off on average (36% of their size), mostly too low. That missed our marks, but beat predicting no change between like cases. HSE06's isotropic hyperfine couplings were a median of 22% from 9 measured ones. That missed our marks, but beat predicting no change between like cases. This stack's HSE06 barrier for electrons from the valence edge of InP into amorphous Al₂O₃, as a mean over its interfaces, is 0.16 eV (4%) over the median of 2 laboratories' measurements, which span 0.6 eV. A 4×4 k-mesh moved r²SCAN's formation energies of seven defects by up to 0.03 eV (about 1%) in a stack on Si that is 12 Å wide, and a Si vacancy's by 0.18 eV (about 5%) in one of 11 Å. The search for forms had one round unless the method says two, and it can miss a lower one, above all in a glass. After one round, a harder search put some charge over 0.1 eV lower in r²SCAN in 18 of 70 random defects, by 0.55 eV on average (19% of those formation energies) and up to 1.3. After two, a third round did so in 8 of 50 others, by 0.47 eV on average (23% of those formation energies) and up to 1.0. A state with fewer than two unpaired electrons had our DFT code's light search for lower electronic states, and its standard one lowered none of 180 such states. In 139 defects, VASP's r²SCAN levels on the same structures differed by 0.02 eV on average (0.8% of the first layer's HSE06 gap).", "notes": ["In HSE06 these atoms have left their sites in the clean stack, by up to 1.9 Å: in charge +2, O115, O137 and Al202. The energies and levels of such a charge include that rearrangement.", "No vacancy was annealed. An ionic glass can close up around an ionised one, so charge +2 may reach lower forms, which would raise its levels. In two bulk cells of amorphous IGZO, anneals gained 0.5 to 0.9 eV, though much of that may have been the glass's own ageing.", "The defect may have further levels in its own layer's wider gap, since a charge whose orbital lies in the bands of InP can't be kept on it here.", "At a level outside the gap of InP, one of the two charges would in time give its carrier to those bands. It stays at the defect here, since this thin cell's gap is wider or its own atoms hold it.", "In the cell of twice the area, the stack rearranged far from the defect in charge +2, so that gives no check."], "conventions": "Edges, levels and orbitals count from each functional's own valence edge of InP, where that layer comes nearest to the defect. A formation energy has the Fermi level there, and exchanges atoms with O₂ molecules. Atoms keep their numbers in the clean stack. The near atoms' places count from the defect's centre, with z across the layers. Each is at its periodic image nearest that, so a bond may cross the cell's edge. An IAO charge is an atom's charge in our DFT code's intrinsic atomic orbitals. A distortion includes any shift of whole layers against each other, which so small a cell can exaggerate.", "the_site_in_the_clean_stack_in_HSE06": {"atoms": [{"atom": "O171", "bonds_angstrom": ["Al 1.807", "Al 1.828", "Al 1.895"], "bond_angles_degrees": [109.0, 112.6, 119.6], "iao_charge": -0.89}], "distances_between_its_neighbours_angstrom": [2.96, 3.08, 3.22]}, "band_edges_eV": {"HSE06": {"InP": {"valence": 0.0, "conduction": 1.32}, "amorphous Al₂O₃": {"valence": -1.56, "conduction": 3.88}}, "HISS": {"InP": {"valence": 0.0, "conduction": 1.7}, "amorphous Al₂O₃": {"valence": -2.01, "conduction": 4.49}}, "TASK": {"InP": {"valence": 0.0, "conduction": 1.78}, "amorphous Al₂O₃": {"valence": -1.08, "conduction": 5.04}}, "r²SCAN": {"InP": {"valence": 0.0, "conduction": 1.0}, "amorphous Al₂O₃": {"valence": -0.99, "conduction": 3.38}}, "G₀W₀ from HSE06, in the bulk crystal, on HSE06's scale, with no like correction to the defect's levels": {"known_error": "G₀W₀'s edges aren't shown to be better than the hybrids'. It has no vertex terms or vibrations, its gap of Si is 1.41 eV, or 26% over the 1.12 measured at room temperature, and a start from r²SCAN made seven crystals' gaps 6 to 15% narrower.", "InP": {"valence": -0.57, "conduction": 0.9}}}, "lowest held charges as the Fermi level rises through the gap of InP": {"HSE06": ["+2"], "HISS": ["+2"], "TASK": ["+2", "0"], "r²SCAN": ["+2"]}, "charge_transition_levels": [{"charges": "+2/+1", "eV": {"HSE06": 2.55, "HISS": 2.72, "TASK": 2.67, "r²SCAN": 2.15}, "against InP": {"over the conduction edge": ["HSE06", "HISS", "TASK", "r²SCAN"]}, "in_HSE06": {"both_charges_can_be_the_lowest": false, "note": "The two charges differ in their bonds, so the distortion and any relaxation energy include that rebonding, which may have a barrier.", "from the edges of InP, eV": {"over_valence": 2.55, "under_conduction": -1.23}, "from the edges of amorphous Al₂O₃, eV": {"over_valence": 4.1, "under_conduction": 1.33}}}, {"charges": "+2/0", "eV": {"HSE06": 1.66, "HISS": 1.9, "TASK": 1.7, "r²SCAN": 1.37}, "against InP": {"over the conduction edge": ["HSE06", "HISS", "r²SCAN"], "in the gap": ["TASK"]}, "in_HSE06": {"both_charges_can_be_the_lowest": true, "note": "The two charges differ in their bonds, so the distortion and any relaxation energy include that rebonding, which may have a barrier.", "from the edges of InP, eV": {"over_valence": 1.66, "under_conduction": -0.34}, "from the edges of amorphous Al₂O₃, eV": {"over_valence": 3.22, "under_conduction": 2.22}}}, {"charges": "+1/0", "eV": {"HSE06": 0.78, "HISS": 1.08, "TASK": 0.73, "r²SCAN": 0.59}, "against InP": {"in the gap": ["HSE06", "HISS", "TASK", "r²SCAN"]}, "in_HSE06": {"both_charges_can_be_the_lowest": false, "mass_weighted_distortion_angstrom_root_u": 3.8, "from the edges of InP, eV": {"over_valence": 0.78, "under_conduction": 0.54}, "from the edges of amorphous Al₂O₃, eV": {"over_valence": 2.34, "under_conduction": 3.1}, "at the fixed atoms of charge +1": {"vertical_level_eV": 1.93, "relaxation_energy_eV": 1.14}, "eV in a cell of twice the area": 0.79}}], "U = E(q+1) + E(q−1) − 2E(q), in eV, by q": {"+1": {"HSE06": -1.77, "HISS": -1.64, "TASK": -1.95, "r²SCAN": -1.56}}, "charge_states": [{"charge": "+2", "formation_energy_eV": {"HSE06": 3.33, "HISS": 3.37, "r²SCAN": 4.24}, "in_HSE06": {"net_spin_moment_mu_B": 0, "atoms": [{"atom": "Al234", "bonds_angstrom": {"O238": 1.727, "O257": 1.736, "O137": 1.747, "O115": 1.833}, "bond_angles_degrees": [91.2, 103.6, 104.4, 109.1, 112.0, 131.8], "iao_charge": 1.37, "iao_charge_in_the_clean_stack": 1.31}, {"atom": "Al202", "bonds_angstrom": {"O184": 1.708, "O111": 1.734, "O155": 1.74, "H114": 1.823}, "bond_angles_degrees": [99.9, 100.3, 108.8, 112.3, 113.3, 121.6], "iao_charge": 1.26, "iao_charge_in_the_clean_stack": 1.34}, {"atom": "Al252", "bonds_angstrom": {"O150": 1.801, "O137": 1.842, "O192": 1.876, "O134": 1.877, "O176": 1.996}, "iao_charge": 1.34, "iao_charge_in_the_clean_stack": 1.32}, {"atom": "O115", "bonds_angstrom": {"Al248": 1.784, "Al234": 1.833, "In103": 2.169}, "bond_angles_degrees": [87.5, 121.3, 150.9], "iao_charge": -0.87, "iao_charge_in_the_clean_stack": -0.88}, {"atom": "Al170", "bonds_angstrom": {"O257": 1.712, "O173": 1.765, "O189": 1.824, "O229": 1.825}, "bond_angles_degrees": [88.4, 88.4, 112.6, 116.4, 121.8, 123.7], "iao_charge": 1.4, "iao_charge_in_the_clean_stack": 1.38}, {"atom": "O132", "bonds_angstrom": {"Al154": 1.722, "Al218": 1.801, "Al244": 2.179}, "bond_angles_degrees": [84.3, 123.4, 130.6], "iao_charge": -0.91, "iao_charge_in_the_clean_stack": -0.89}, {"atom": "Al152", "bonds_angstrom": {"O160": 1.725, "O131": 1.758, "O189": 1.785, "O229": 1.826}, "bond_angles_degrees": [89.6, 90.4, 107.6, 113.2, 119.1, 136.0], "iao_charge": 1.35, "iao_charge_in_the_clean_stack": 1.33}], "distances_across_the_defect_angstrom": {"Al234–Al252": 3.34, "Al202–Al252": 4.67, "Al234–Al202": 4.88}, "new_bonds_angstrom": {"H114–Al202": 1.82, "O115–Al234": 1.83, "O137–Al252": 1.84, "Al170–O189": 1.82, "Al218–O254": 2.12}, "broken_bonds_angstrom": {"O115–Al170": 3.21, "O132–Al152": 2.79}, "largest_move_of_a_host_atom_angstrom": {"within 5 Å": 1.89, "beyond": 0.44}, "included_correction_for_periodic_images_eV": 0.23, "near_atoms_angstrom": {"O137": [0.81, -0.19, -0.72], "Al252": [1.06, -1.56, 0.49], "Al234": [1.51, 1.38, -1.03], "O192": [-0.45, -1.83, 1.57], "O238": [0.26, 2.57, -1.07], "O150": [2.08, -0.75, 1.74], "Al154": [1.69, 1.02, 2.04], "Al248": [2.03, -0.94, -1.82], "O134": [0.55, -2.72, -0.89], "Al168": [-0.89, -0.57, 2.79], "O224": [0.65, 2.42, 1.69], "O111": [-1.51, -1.06, -2.43], "O257": [2.59, 1.62, 0.3], "O176": [2.79, -1.8, -0.48], "O155": [-3.28, -0.85, 0.03], "O191": [0.52, 0.29, 3.34], "Al202": [-2.96, -0.5, -1.65], "O115": [2.57, 0.68, -2.36], "O184": [-2.83, 1.18, -1.94], "O132": [3.07, 1.25, 3.05], "Al244": [2.97, -0.91, 3.3], "Al170": [4.3, 1.47, 0.23], "O229": [4.85, -0.27, 0.37], "H114": [-4.21, -1.32, -2.68], "O131": [-4.82, -0.63, 2.28], "In103": [3.84, 0.93, -4.09], "Al152": [5.43, 0.14, 2.06], "O160": [4.75, -0.88, 3.27], "O173": [5.16, 2.69, -0.7], "O189": [5.36, 1.87, 1.65], "Al218": [3.2, 2.57, 4.27]}}, "higher_forms_without_the_electronic_search": {"r²SCAN": [{"eV_higher": 0.46, "net_spin_moment_mu_B": 0, "new_bonds_angstrom": {"H114–Al202": 1.82, "O137–Al252": 1.91, "Al218–O254": 2.06, "O224–Al234": 1.88}}, {"eV_higher": 0.8, "net_spin_moment_mu_B": 0, "new_bonds_angstrom": {"In103–O137": 2.38, "H114–Al202": 1.82, "Al234–O235": 1.93}, "broken_bonds_angstrom": {"In101–O235": 3.99}}, {"eV_higher": 0.94, "net_spin_moment_mu_B": 0, "new_bonds_angstrom": {"H114–Al202": 1.81}}]}}, {"charge": "+1", "formation_energy_eV": {"HSE06": 5.88, "HISS": 6.09, "r²SCAN": 6.39}, "in_HSE06": {"net_spin_moment_mu_B": 1, "atoms": [{"atom": "Al234", "bonds_angstrom": {"O137": 1.689, "O238": 1.707, "O257": 1.755}, "bond_angles_degrees": [111.0, 113.0, 121.7], "iao_charge": 1.15, "iao_charge_in_the_clean_stack": 1.31}, {"atom": "Al202", "bonds_angstrom": {"O184": 1.688, "O111": 1.725, "O155": 1.738}, "bond_angles_degrees": [100.2, 116.0, 121.2], "iao_charge": 1.19, "iao_charge_in_the_clean_stack": 1.34}, {"atom": "Al252", "bonds_angstrom": {"O150": 1.775, "O134": 1.809, "O176": 1.884, "O192": 1.888}, "bond_angles_degrees": [82.1, 85.3, 94.7, 96.8, 166.2, 170.7], "iao_charge": 1.32, "iao_charge_in_the_clean_stack": 1.32}], "distances_across_the_defect_angstrom": {"Al234–Al202": 3.12, "Al234–Al252": 3.46, "Al202–Al252": 3.86}, "largest_move_of_a_host_atom_angstrom": {"within 5 Å": 0.41, "beyond": 0.08}, "hirshfeld_spins": {"Al234": 0.26, "Al202": 0.24, "Al252": 0.06, "O137": 0.05}, "hyperfine_couplings_MHz": [{"atom": "Al234", "isotope": "Al-27", "isotropic": 194.9, "principal_values": [177.3, 177.8, 229.8]}, {"atom": "Al202", "isotope": "Al-27", "isotropic": 182.1, "principal_values": [165.1, 165.7, 215.4]}, {"atom": "O137", "isotope": "O-17", "isotropic": -23.9, "principal_values": [-41.0, -15.5, -15.3]}, {"atom": "O184", "isotope": "O-17", "isotropic": -19.1, "principal_values": [-31.4, -13.0, -12.8]}], "localised_orbitals": [{"eV": -0.33, "spin": "up", "filling": 1.0, "share_on_the_near_atoms": 0.85, "largest_shares": {"Al234": 0.24, "Al202": 0.21, "O137": 0.07, "O192": 0.05}}, {"eV": 1.81, "spin": "down", "filling": 0.0, "share_on_the_near_atoms": 0.52, "largest_shares": {"Al202": 0.13, "Al234": 0.12, "In99": 0.06, "Al252": 0.03}}], "included_correction_for_periodic_images_eV": 0.08, "near_atoms_angstrom": {"Al234": [0.89, 1.18, -0.94], "Al202": [-1.94, -0.14, -0.86], "Al252": [1.16, -1.91, 0.59], "O192": [-0.46, -1.88, 1.55], "O137": [1.08, 0.21, -2.31], "O257": [2.35, 1.18, 0.03], "Al154": [1.71, 0.9, 1.89], "O150": [2.06, -0.95, 1.78], "O134": [0.51, -2.69, -0.91], "O111": [-1.48, -1.04, -2.26], "O238": [0.14, 2.71, -1.03], "Al168": [-0.93, -0.54, 2.72], "O224": [0.76, 2.44, 1.63], "O184": [-2.28, 1.36, -1.57], "O176": [2.68, -1.69, -0.5], "O155": [-3.12, -0.74, 0.26], "O191": [0.51, 0.31, 3.22]}}, "change of HSE06's formation energy in a cell of twice the area, eV": -0.01}, {"charge": "0", "formation_energy_eV": {"HSE06": 6.66, "HISS": 7.17, "r²SCAN": 6.98}, "in_HSE06": {"net_spin_moment_mu_B": 0, "atoms": [{"atom": "Al234", "bonds_angstrom": {"O137": 1.721, "O238": 1.743, "O257": 1.789, "Al202": 2.766}, "bond_angles_degrees": [92.1, 93.1, 106.9, 108.7, 114.9, 140.7], "iao_charge": 0.98, "iao_charge_in_the_clean_stack": 1.31}, {"atom": "Al202", "bonds_angstrom": {"O184": 1.736, "O111": 1.766, "O155": 1.792, "Al234": 2.766}, "bond_angles_degrees": [84.7, 93.4, 94.1, 106.8, 112.4, 150.4], "iao_charge": 1.03, "iao_charge_in_the_clean_stack": 1.34}, {"atom": "Al252", "bonds_angstrom": {"O150": 1.795, "O134": 1.828, "O192": 1.892, "O176": 1.93}, "bond_angles_degrees": [80.6, 83.5, 95.0, 98.0, 158.8, 169.4], "iao_charge": 1.17, "iao_charge_in_the_clean_stack": 1.32}], "distances_across_the_defect_angstrom": {"Al234–Al202": 2.77, "Al234–Al252": 3.01, "Al202–Al252": 3.26}, "largest_move_of_a_host_atom_angstrom": {"within 5 Å": 0.18, "beyond": 0.03}, "localised_orbitals": [{"eV": -0.11, "spin": "both", "filling": 1.0, "share_on_the_near_atoms": 0.65, "largest_shares": {"Al234": 0.15, "Al202": 0.15, "Al252": 0.08, "O137": 0.05}}], "included_correction_for_periodic_images_eV": 0.0, "near_atoms_angstrom": {"Al234": [0.84, 1.05, -0.89], "Al202": [-1.64, -0.14, -0.72], "Al252": [1.01, -1.62, 0.47], "O192": [-0.5, -1.89, 1.59], "O257": [2.37, 1.21, 0.02], "Al154": [1.71, 0.91, 1.85], "O137": [1.18, 0.29, -2.4], "O111": [-1.42, -1.06, -2.21], "O150": [2.04, -0.92, 1.76], "O238": [0.17, 2.65, -1.02], "O134": [0.5, -2.72, -0.9], "Al168": [-0.93, -0.53, 2.73], "O184": [-2.21, 1.28, -1.53], "O224": [0.78, 2.45, 1.66], "O155": [-3.01, -0.76, 0.26], "O176": [2.66, -1.66, -0.53], "O191": [0.51, 0.31, 3.25]}}, "change of HSE06's formation energy in a cell of twice the area, eV": 0.0}], "to_add_to_HSE06's_formation_energies_eV": {"with O from amorphous Al₂O₃ that is in equilibrium with the element Al": -5.0}, "agreement_of_the_functionals": {"formation_energies_of_one_sign": "3 of 3"}, "run_times": ["r²SCAN relaxation in our DFT code (262 atoms): 101 s on 16 vCPUs (AMD EPYC).", "search of the defect's forms with the learned potential PET-MAD, 2 runs (261 atoms): 279 to 768 s each on 16 vCPUs (AMD EPYC).", "r²SCAN single point with a search for lower states in our DFT code (262 atoms): 168 s on 16 vCPUs (AMD EPYC).", "r²SCAN rough single points on the proposed forms in our DFT code, 4 runs (261 atoms): 54 to 204 s each on 16 vCPUs (AMD EPYC 9755, Intel Xeon 6975P-C).", "r²SCAN relaxation in our DFT code, 19 runs (261 to 262 atoms): 13 to 28 s each on one H100.", "relaxations with a learned potential, and not DFT, 6 runs (261 atoms): 8 to 18 s each on one shared H100.", "r²SCAN single point with a search for lower states in our DFT code, 3 runs (261 atoms): 14 to 17 s each on one H100.", "HSE06 relaxation in our DFT code (262 atoms): 233 s on 32 vCPUs (AMD EPYC).", "HSE06 single point with a search for lower states in our DFT code (262 atoms): 54 s on one H200.", "HSE06 relaxation in our DFT code, 6 runs (261 to 523 atoms): 17 to 99 s each on one H100.", "HSE06 single point with a search for lower states in our DFT code, 5 runs (261 atoms): 46 to 105 s each on one H100.", "HISS single point with a search for lower states in our DFT code, 3 runs (261 atoms): 61 to 72 s each on one H100.", "HISS single point with a search for lower states in our DFT code (262 atoms): 61 s on one H200.", "TASK single point with a search for lower states in our DFT code, 3 runs (261 atoms): 16 to 19 s each on one H100.", "TASK single point with a search for lower states in our DFT code (262 atoms): 163 s on 16 vCPUs (AMD EPYC).", "HSE06 relaxation in our DFT code (524 atoms): 54 s on one H200."]}